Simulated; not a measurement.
{"guest": "P", "face": "tetragonal WSi₂(112)", "about": "P on the face and between the atoms under it. That bears on whether it gathers at the face of a growing film of WSi2, or is buried in it. The face was cut from the crystal with a = 3.23, c = 7.86 Å, with Si outermost. Its outer atoms shift off their symmetric places, in patterns that lie within 0.02 eV a cell of one another.", "coverage": "1 P atom in the cell, or 1.2 on each nm²", "method": "Plane-wave PAW DFT in VASP 6.6.1, with its usual datasets at 450 eV. rev-vdW-DF2 made the structures, from the proposals of the learned potential PET-MAD. RPBE, BEEF-vdW and r²SCAN+rVV10 are single points on those, with all lengths scaled to each one's own lattice. The face is an ideal one, in a small cell with no other defect, and energies are electronic unless they say otherwise. The slab is W20Si48, 10.4 Å thick with its lowest 20 atoms held, in a cell of 0.83 nm² by 24 Å. Its k-mesh is 3×2 shifted for structures and 4×4 shifted for energies, which are extrapolated from a Gaussian smearing of 0.2 eV, and have a dipole correction. The slab's runs have no spin, and each state was tested for a magnet from one start in rev-vdW-DF2. Against rev-vdW-DF2's, lengths are +0.5% in RPBE, +0.0% in BEEF-vdW, -0.6% in r²SCAN+rVV10. A depth is measured from the surface that a ball of radius 4 Å traces as it rolls over the film's nuclei. An atom is on the face where that is negative, shallow down to 2.15 Å, and deep from there to 4.3 Å.", "search": "PET-MAD relaxed 185 starts of the atom, on the face and under it, and found 10 minima that leave the other atoms on their sites. DFT relaxed the lowest few of each zone. A zone's state is the lowest that ended there. Any structure in which whole planes of the film had slid was set aside, even if lower, since these values are for the unfaulted film. PET-MAD then tried 96 bands between near minima, and 48 pushes of the atom. A top is the highest saddle that DFT converged on the lowest route that was found between two states, and was followed down on both sides. A route may begin at any site on the face whose depth is less than −0.8 Å, since moves along the face are taken to be easier. A lower state or route may exist, and a hop this near the face needn't have the bulk's barrier. Last, as a test, each buried state with a film atom over 0.6 Å off its clean site was shaken at random, by about 0.08 Å an atom, and relaxed again. One such shake can miss an unstable state.", "known_errors": ["Our check against measurements, mostly quoted ones, had only lone atoms in pure metals, with no halogen and only two on a lattice site. It added the interstitials' zero-point energies. For the deepest H's energy against the enthalpy of solution in the bulk, in 14 cases (H), rev-vdW-DF2 was off by a mean 0.11 eV (24% of their mean size), and by 21% in the changes between them, which met our mark. The first figure is 42% in RPBE, 52% in BEEF-vdW and 23% in r²SCAN+rVV10. For the face's state against the deepest, beside the enthalpy of segregation, in 15 cases (C, S, Si and H), rev-vdW-DF2 was off by a mean 0.29 eV (23% of their mean size), and by 56% in the changes between them, which missed our mark. The first figure is 25% in RPBE, 25% in BEEF-vdW and 30% in r²SCAN+rVV10. Those on a lattice site were off by 0.70 eV (50%) and 0.75 eV (79%), against measurements that we had marked beforehand as weak.", "For the barriers against measured ones, most of which are of diffusion in the bulk and were set beside the inner hop's, in 15 cases (C, H, N and O), rev-vdW-DF2 was off by a mean 0.24 eV (18% of their mean size), and by 34% in the changes between them, which missed our mark. The first figure is 17% in RPBE, 19% in BEEF-vdW and 19% in r²SCAN+rVV10.", "In random samples, the differences between a case's states and tops moved by a mean 0.01 eV (1% of their mean size) and at most 0.10 eV, in 174 cases, with two more k-points each way in rev-vdW-DF2. Lone atoms' formation energies then moved by a mean 0.01 eV (1% of their mean size) and at most 0.14 eV, in 171 cases. The Bader charges' grid wasn't tested.", "Our DFT code, a second code with its own datasets, differed on the energies between states and tops by a mean 0.02 eV (1% of their mean size) and at most 0.14 eV, in 122 cases, and in r²SCAN+rVV10 by a mean 0.02 eV (1% of their mean size) and at most 0.15 eV, in 122 cases. It didn't repeat the formation energies.", "On lattice sites, a larger slab moved those differences in rev-vdW-DF2 by a mean 0.11 eV (13% of their mean size) and at most 0.53 eV, in 18 cases, and the formation energies by a mean 0.09 eV (5% of their mean size) and at most 0.59 eV, in 20 cases.", "Between the atoms, a larger slab moved those differences in rev-vdW-DF2 by a mean 0.08 eV (4% of their mean size) and at most 0.37 eV, in 9 cases, and the formation energies by a mean 0.05 eV (4% of their mean size) and at most 0.20 eV, in 9 cases.", "With three times the starts, on the same potential, 1 of 119 states and 1 of 15 tops were new or over 0.05 eV lower."], "states": {"on the face": {"formation_energy_eV": {"from": "PH3 less 3/2 H2, in the gas", "rev-vdW-DF2": -1.1, "RPBE": -0.73, "BEEF-vdW": -1.03, "r²SCAN+rVV10": -1.03, "range": "0.37 eV, 38% of their mean size", "signs": "agree"}, "in_rev-vdW-DF2": {"depth_Å": -1.85, "height_over_the_clean_face's_outermost_atoms_Å": 1.09, "nearest_neighbours_Å": {"Si": [2.2, 2.24], "W": [2.61]}, "bader_charge_e": -0.99, "largest_move_of_a_film_atom_Å": 0.34, "strain_energy_of_the_film_without_its_guests_on_the_structures_mesh_eV": 0.35, "wavenumbers_cm-1": "187 304 346", "it_and_its_neighbours_Å": "P 0.00 0.00 1.09; Si 1.53 -0.26 -0.47; Si -1.23 -1.58 0.09; W -0.94 0.86 -1.19"}}, "shallow": {"formation_energy_eV": {"from": "PH3 less 3/2 H2, in the gas", "rev-vdW-DF2": 3.32, "RPBE": 3.8, "BEEF-vdW": 3.58, "r²SCAN+rVV10": 3.96, "range": "0.64 eV, 17% of their mean size", "signs": "agree"}, "energy_over_that_on_the_face_eV": {"rev-vdW-DF2": 4.41, "RPBE": 4.54, "BEEF-vdW": 4.61, "r²SCAN+rVV10": 4.99, "range": "0.58 eV, 13% of their mean size", "signs": "agree"}, "in_rev-vdW-DF2": {"depth_Å": 1.16, "height_over_the_clean_face's_outermost_atoms_Å": -1.9, "nearest_neighbours_Å": {"Si": [2.2, 2.26, 2.3, 2.62], "W": [2.27, 2.49]}, "bader_charge_e": -1.37, "largest_move_of_a_film_atom_Å": 1.21, "strain_energy_of_the_film_without_its_guests_on_the_structures_mesh_eV": 4.88, "wavenumbers_cm-1": "313 353 477", "it_and_its_neighbours_Å": "P 0.00 0.00 -1.90; Si -1.78 1.17 -1.36; Si 0.78 2.00 -2.62; W 1.21 -0.74 -0.14; Si 0.87 -0.40 -3.99; W -1.48 -1.54 -3.16; Si -1.46 -1.54 -0.37"}}, "deep": {"formation_energy_eV": {"from": "PH3 less 3/2 H2, in the gas", "rev-vdW-DF2": 5.31, "RPBE": 5.73, "BEEF-vdW": 5.6, "r²SCAN+rVV10": 6.05, "range": "0.74 eV, 13% of their mean size", "signs": "agree"}, "energy_over_that_on_the_face_eV": {"rev-vdW-DF2": 6.41, "RPBE": 6.47, "BEEF-vdW": 6.64, "r²SCAN+rVV10": 7.08, "range": "0.67 eV, 10% of their mean size", "signs": "agree"}, "in_rev-vdW-DF2": {"depth_Å": 3.52, "height_over_the_clean_face's_outermost_atoms_Å": -4.03, "nearest_neighbours_Å": {"Si": [2.1, 2.14], "W": [2.19, 2.55, 2.55]}, "bader_charge_e": -1.32, "largest_move_of_a_film_atom_Å": 1.09, "strain_energy_of_the_film_without_its_guests_on_the_structures_mesh_eV": 5.13, "wavenumbers_cm-1": "215 345 602", "it_and_its_neighbours_Å": "P 0.00 0.00 -4.03; Si 0.00 -2.01 -4.62; Si 0.00 0.68 -6.06; W 0.00 1.13 -2.16; W 2.27 -0.47 -5.10; W -2.27 -0.47 -5.10"}}}, "barriers": {"rates": "By transition-state theory for one atom, at kT/h over the highest in free energy of the top and the two states, with no tunnelling or count of equivalent paths. Only that atom vibrates, harmonically and as in rev-vdW-DF2, with modes under 50 cm⁻¹ raised to that. At a top it has the two modes across its own motion.", "°C": [200, 300, 400], "from the face to the shallow state": {"route": "PET-MAD's route has 6 saddles, of which DFT tried the highest 1. DFT tried the tops of 2 routes.", "inward": {"barrier_eV": {"rev-vdW-DF2": 4.53, "RPBE": 4.69, "BEEF-vdW": 4.76, "r²SCAN+rVV10": 5.17, "range": "0.64 eV, 13% of their mean size"}, "rev-vdW-DF2_zero_point_change_to_the_top_eV": 0.0, "rev-vdW-DF2_prefactor_at_300_°C_per_s": "3.6e+12", "log10_rate_constant_per_s": {"rev-vdW-DF2": [-35.6, -27.2, -21.3], "RPBE": [-37.4, -28.7, -22.5], "BEEF-vdW": [-38.1, -29.3, -23.0], "r²SCAN+rVV10": [-42.5, -32.9, -26.1], "range": [6.9, 5.7, 4.8]}}, "outward": {"no_single_barrier_or_rate": "On PET-MAD the route passes a minimum 3.6 eV under this state, at a depth of -0.7 Å, from which it has to climb 1.0 eV. If it is that deep, it would hold the atom, and the top's height wouldn't give the time that this way takes.", "top_over_this_state_eV": {"rev-vdW-DF2": 0.11, "RPBE": 0.16, "BEEF-vdW": 0.15, "r²SCAN+rVV10": 0.18, "range": "0.07 eV, 47% of their mean size"}}, "top_in_rev-vdW-DF2": {"depth_Å": 1.11, "height_over_the_clean_face's_outermost_atoms_Å": -1.94, "nearest_neighbours_Å": {"Si": [2.23, 2.37, 2.39, 2.55], "W": [2.3, 2.45]}, "bader_charge_e": -1.12, "largest_move_of_a_film_atom_Å": 1.07, "strain_energy_of_the_film_without_its_guests_on_the_structures_mesh_eV": 4.83, "wavenumbers_cm-1": "360 408", "it_and_its_neighbours_Å": "P 0.00 0.00 -1.94; Si 1.10 1.83 -2.61; W 1.35 -0.79 -0.26; Si -1.77 1.14 -0.85; Si 1.14 -0.56 -3.96; W -1.24 -1.69 -3.19; Si -1.20 -1.70 -0.46"}, "minima_on_its_two_sides_in_rev-vdW-DF2": {"outer": {"is": "with one of the film's atoms moved by over 1.5 Å", "depth_Å": 0.87, "eV_against_the_top_on_the_structures_mesh": -3.36}, "inner": {"is": "shallow", "depth_Å": 1.18, "eV_against_the_top_on_the_structures_mesh": -0.16}}}, "from the shallow state to the deep state": {"route": "PET-MAD's route has 7 saddles, of which DFT tried the highest 3. DFT tried the tops of 2 routes.", "inward": {"no_single_barrier_or_rate": "In rev-vdW-DF2 on the structures' mesh, the route passes a minimum 3.39 eV under this state, at a depth of 2.0 Å, from which it has to climb 5.39 eV. That minimum would hold the atom, and the top's height wouldn't give the time that this way takes.", "top_over_this_state_eV": {"rev-vdW-DF2": 1.99, "RPBE": 1.93, "BEEF-vdW": 2.01, "r²SCAN+rVV10": 2.08, "range": "0.15 eV, 7% of their mean size"}}, "outward": {"no_single_barrier_or_rate": "In rev-vdW-DF2 on the structures' mesh, the route passes a minimum 5.39 eV under this state, at a depth of 2.0 Å, from which it has to climb 3.39 eV. That minimum would hold the atom, and the top's height wouldn't give the time that this way takes.", "top_over_this_state_eV": {"rev-vdW-DF2": 0.0, "RPBE": -0.01, "BEEF-vdW": -0.01, "r²SCAN+rVV10": -0.01, "range": "0.01 eV, of values near zero"}}, "top_in_rev-vdW-DF2": {"depth_Å": 3.53, "height_over_the_clean_face's_outermost_atoms_Å": -4.03, "nearest_neighbours_Å": {"Si": [2.1, 2.13], "W": [2.19, 2.54, 2.56]}, "bader_charge_e": -1.32, "largest_move_of_a_film_atom_Å": 1.09, "strain_energy_of_the_film_without_its_guests_on_the_structures_mesh_eV": 5.14, "wavenumbers_cm-1": "322 560", "it_and_its_neighbours_Å": "P 0.00 0.00 -4.03; Si -0.03 -2.02 -4.62; Si -0.01 0.68 -6.06; W -0.01 1.11 -2.15; W 2.26 -0.48 -5.10; W -2.28 -0.48 -5.09"}, "minima_on_its_two_sides_in_rev-vdW-DF2": {"outer": {"is": "with one of the film's atoms moved by over 1.5 Å", "depth_Å": 3.22, "eV_against_the_top_on_the_structures_mesh": -1.17}, "inner": {"is": "deep", "depth_Å": 3.52, "eV_against_the_top_on_the_structures_mesh": 0.0}}}}, "doubts": ["Some of these results are doubtful; see the notes after them."], "notes_on_the_results": {"doubts": ["The shallow state has one of the film's atoms 1.2 Å off its site, so its energy includes that rearrangement.", "The shallow state isn't the lowest that was found. A structure with one of the film's atoms moved by over 1.5 Å lies 3.39 eV lower, in rev-vdW-DF2 on the structures' mesh, and such structures weren't sought for themselves.", "The deep state isn't the lowest that was found. A structure with one of the film's atoms moved by over 1.5 Å lies 5.39 eV lower, in rev-vdW-DF2 on the structures' mesh, and such structures weren't sought for themselves.", "The top before the shallow state is mainly a motion of other atoms than the one that goes in, so its prefactors are rough.", "The top before the deep state is mainly a motion of other atoms than the one that goes in, so its prefactors are rough."]}, "run_times": ["rev-vdW-DF2 single points on a crystal at several volumes in VASP (3 atoms): 327 s on 16 vCPUs (Intel Xeon).", "RPBE single points on a crystal at several volumes in VASP (3 atoms): 76 s on 16 vCPUs (Intel Xeon).", "BEEF-vdW single points on a crystal at several volumes in VASP (3 atoms): 552 s on 16 vCPUs (AMD EPYC).", "r²SCAN+rVV10 single points on a crystal at several volumes in VASP (3 atoms): 250 s on 16 vCPUs (AMD EPYC).", "a search with the learned potential PET-MAD, 6 runs (68 to 69 atoms): 26 to 8,245 s each on 16 vCPUs (AMD EPYC, Intel Xeon).", "rev-vdW-DF2 relaxation of a slab in VASP, with the learned potential PET-MAD choosing the steps, 11 runs (68 to 69 atoms): 310 to 3,978 s each on 16 vCPUs (AMD EPYC, Intel Xeon).", "rev-vdW-DF2 single point on a slab in VASP, with Bader's charges by critic2, 6 runs (68 to 69 atoms): 404 to 570 s each on 16 vCPUs (AMD EPYC, Intel Xeon).", "RPBE, BEEF-vdW and r²SCAN+rVV10 single points on a slab in VASP, 6 runs (68 to 69 atoms): 1,757 to 4,234 s each on 16 vCPUs (AMD EPYC).", "rev-vdW-DF2 test for spin in VASP (68 atoms): 1,015 s on 16 vCPUs (AMD EPYC).", "rev-vdW-DF2 test for spin, force constants of a guest, and single point without it in VASP, 5 runs (69 atoms): 1,474 to 2,263 s each on 16 vCPUs (AMD EPYC, Intel Xeon).", "rev-vdW-DF2 search for a saddle in VASP, with the learned potential PET-MAD choosing the steps, 7 runs (69 atoms): 894 to 2,572 s each on 16 vCPUs (AMD EPYC, Intel Xeon).", "rev-vdW-DF2 relaxations from a saddle's two sides in VASP, with the learned potential PET-MAD choosing the steps, 3 runs (69 atoms): 1,884 to 3,018 s each on 16 vCPUs (AMD EPYC, Intel Xeon).", "rev-vdW-DF2 relaxation of a molecule, and its single points in four functionals, in VASP, 2 runs (2 to 4 atoms): 132 to 197 s each on 16 vCPUs (AMD EPYC)."]}